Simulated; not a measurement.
{"formula": "Sc10Sn3Te3", "space_group": "P-62m", "property": "plasma frequency and Fermi velocity", "method": {"name": "r²SCAN", "program": "The DFT code and BoltzTraP2 26.3.1", "known_error": "In our tests on 28 metals, its plasma frequencies missed the measured ones by 13% in the median and were mostly too high, most of all in the magnets Fe and FeSn, at 1.7 and 2.6 times the measured."}, "notes": ["BoltzTraP2 interpolated the bands from 832 irreducible k-points. The sums over the Fermi surface are at 300 K, without spin–orbit coupling. The plasma frequency is Drude's, unscreened. All electrons are taken to have one mean free path λ, which isn't calculated. Correlations that make electrons heavier are left out.", "These are the figures of the magnetic order that is given, and can change much with that order.", "The remaining notes are on the crystal's structure and ground state.", "r²SCAN can give a metal moments that are too large, or that the real one lacks, and can choose the wrong order."], "values": {"plasma_frequency_eV": 1.85, "rms_fermi_velocity_1e5_m_per_s": 2.41, "resistivity_times_mean_free_path_1e-16_ohm_m2": 38.9, "lowest_plasma_frequency_eV": 1.6, "highest_plasma_frequency_eV": 2.28, "resistivity_times_mean_free_path_along_best_axis_1e-16_ohm_m2": 27.5, "resistivity_times_mean_free_path_along_worst_axis_1e-16_ohm_m2": 49.1, "spin_polarisation_of_current_percent": 61}, "structure": {"cell": {"a": 8.479, "c": 5.924}, "sites": [["Sc", "3f", 0.2451, 0, 0], ["Sc", "3g", 0.7534, 0, 0.5], ["Sc", "4h", "1/3", "2/3", 0.2499], ["Sn", "3f", 0.613, 0, 0], ["Te", "3g", 0.3855, 0, 0.5]], "relaxed_in": "r²SCAN", "starting_structure": "a calculated one from the Alexandria database"}, "ground_state": {"method": "r²SCAN", "program": "dft", "energy_above_hull_meV_per_atom": 36, "magnetic_order": "ferromagnetic"}, "notes_on_the_results": {"notes": ["The plasma frequency is 1.60 eV in the ab plane and 2.28 along c, with a root mean square of 1.85.", "The resistivity times λ is 49.1 × 10⁻¹⁶ Ω m² in the ab plane and 27.5 along c, with a harmonic mean of 38.9.", "The mean plasma frequency is 1.66 eV for the majority spin and 0.82 eV for the minority spin, which add in squares. In these sums the two spins have 0.33 and 0.20 states per eV and atom, with root-mean-square velocities of 2.74 and 1.74 × 10⁵ m/s. With one relaxation time, the current's spin polarisation is 61%, in favour of the majority spin."]}, "run_times": {"this_property": ["r²SCAN single point with band energies, 10 runs (16 atoms, 324 k-points, spin-polarised): from 34 s (bands at 35 k-points) to 3.5 min (bands at 320 k-points) on 16 vCPUs, summing to 19 min.", "BoltzTraP2, band interpolation and Boltzmann transport, 5 runs (16 atoms): from 3 s (16 bands, 35 irreducible k-points) to 12 s (15 bands, 832 irreducible k-points) on 4 vCPUs (AMD EPYC), summing to 27 s.", "Together these used 5.0 vCPU-hours."]}}